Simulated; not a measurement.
{"formula": "HfAs2O7", "space_group": "C2/c", "property": "electronic permittivity and Born charges", "method": {"name": "HSE06 perturbation theory, with the ions held, on the structure from r²SCAN", "program": "dft", "known_error": "In our tests of HSE06 on 19 crystals without moments, the electronic permittivity was typically 2% from the measured one, and at worst 35% too low."}, "notes": ["The indices and the reflectance, at normal incidence, hold well below the gap and above the vibrations, and the polarisability is by Clausius and Mossotti's relation. A single permittivity is a mean over directions, and the single index and the reflectance follow from the mean electronic permittivity. The principal indices are listed lowest first, and the birefringence is their spread.", "Tensors have x along a and y in the plane of a and b, and a Born tensor is that of the atom at its site's listed position, with a row for each direction of the field. An element's sites are numbered in the structure's order.", "The structure's stability wasn't tested in HSE06.", "The values leave out spin–orbit coupling.", "The remaining notes are on the crystal's structure and ground state.", "The gap in r²SCAN is typically 20 to 30% too narrow, by our tests."], "values": {"electronic_permittivity": 3.06, "refractive_index": 1.75, "principal_refractive_indices": [1.716, 1.751, 1.777], "birefringence": 0.061, "reflectance_below_the_gap": 0.074, "electronic_polarisability_Å3_per_formula_unit": 13.6, "electronic_permittivity_tensor": [[3.07, 0, -0.02], [0, 2.95, 0], [-0.02, 0, 3.15]], "born_charges_e": [{"site": "Hf", "mean": 5.65, "tensor": [[5.35, -0.09, 0.5], [1.13, 5.35, 0.47], [-0.37, -0.35, 6.26]]}, {"site": "As", "mean": 4.0, "tensor": [[4.36, 0.25, -0.33], [0.83, 3.64, 0.49], [0.07, 0.32, 3.99]]}, {"site": "O1", "mean": -1.76, "tensor": [[-3.04, 0, 0.62], [0, -1.1, 0], [0.46, 0, -1.15]]}, {"site": "O2", "mean": -2.08, "tensor": [[-1.31, -0.54, -0.3], [-0.67, -2.96, -1.27], [-0.31, -1.23, -1.97]]}, {"site": "O3", "mean": -1.94, "tensor": [[-1.64, -0.42, -0.86], [-0.41, -1.46, -0.68], [-0.83, -0.77, -2.72]]}, {"site": "O4", "mean": -1.92, "tensor": [[-2.57, -0.52, 0.93], [-0.75, -1.35, 0.42], [1.02, 0.38, -1.86]]}]}, "structure": {"cell": {"a": 7.126, "b": 8.267, "c": 9.793, "beta": 103.17}, "sites": [["Hf", "4a", 0, 0, 0], ["As", "8f", 0.1895, 0.364, 0.2012], ["O", "4e", 0, 0.4667, 0.25], ["O", "8f", 0.1037, 0.1882, 0.1315], ["O", "8f", 0.1434, 0.16, 0.6505], ["O", "8f", 0.2411, 0.017, 0.9147]], "relaxed_in": "r²SCAN", "starting_structure": "a guess, made by putting other elements into another crystal's structure, and relaxing or resizing it with learned potentials"}, "ground_state": {"method": "r²SCAN", "program": "dft", "energy_above_hull_meV_per_atom": 5, "magnetic_order": "none"}, "notes_on_the_results": {"notes": ["The remaining notes are on the crystal's structure and ground state.", "The crystal lies 5 meV per atom above another structure of this formula, one built by analogy with a form of TiAs₂O₇, in space group P2_1/c."]}, "run_times": {"this_property": ["HSE06 single point (20 atoms, 12 k-points): 14 s on 16 vCPUs (Intel Xeon).", "HSE06 DFPT permittivity and Born charges with their ground state (20 atoms, 12 k-points, further k-points of its own for the field's response): 93 s on 16 vCPUs (Intel Xeon).", "Together these used 29 vCPU-minutes."]}}